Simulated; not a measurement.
{"formula": "ScTiCu4", "space_group": "P4/mmm", "property": "orbital make-up of the electronic states", "method": {"name": "r²SCAN, with Löwdin's projections of the states", "program": "our DFT code", "known_error": "In our tests on 61 crystals, our DFT code and VASP agreed within 0.05 eV on a centre and 1 point on a share nine times in ten, but another choice of orbitals often changes a share by 10 to 60% of itself, and typically moves a centre by 0.1 eV, or by 0.3 for an early metal's d and 0.7 for a metal's p."}, "notes": ["Our DFT code projects the states on free atoms' orbitals, made orthogonal by Löwdin's method, and our own script averages over energy, so counts and shares are approximate.", "A shell's centre is the mean energy of the middle 80% of its filled states, over all its element's atoms, and its marks are the means around their 10% and 90% points. Its count includes its share of the bonds, so a formally empty shell has one too.", "Energies are from the Fermi level, and states are counted down to −12 eV, or −17 for Sc 3d and Ti 3d. A shell may have gaps between its marks, so its centre is a mean and needn't be a level. Weight in a distant band can pull a mark far out, and the centre too.", "Densities of states are of both spins, and are converged to about 5%, except beside narrow peaks and in dips. Those at the Fermi level are averaged over about 0.1 eV, so beside a steep edge they take in its tail.", "The rest of the states lies in shells that aren't named, such as most elements' outer s, or in no orbital, as between the atoms. Most metals' empty p shells aren't projected on, so their neighbours' counts and shares take in part of that weight.", "The d shell of Sc is wide enough to take in part of the neighbours' states, so its weight in the filled states and at the Fermi level can be too high.", "The remaining notes are on the crystal's structure and ground state.", "r²SCAN can give a metal moments that are too large, or that the real one lacks, and can choose the wrong order."], "caution": "The crystal's structure or ground state is in some doubt; see the notes after the results.", "structure": {"cell": {"a": 3.196, "c": 8.204}, "sites": [["Sc", "1a", 0, 0, 0], ["Ti", "1d", 0.5, 0.5, 0.5], ["Cu", "2g", 0, 0, 0.3347], ["Cu", "2h", 0.5, 0.5, 0.184]], "relaxed_in": "r²SCAN", "starting_structure": "a calculated one from the Alexandria database"}, "values": {"filled_shells": {"Sc 3d": {"electrons_per_atom": 2.1, "centre_eV": -2.25, "lower_mark_eV": -4.7, "upper_mark_eV": -0.5}, "Ti 3d": {"electrons_per_atom": 3.0, "centre_eV": -2.0, "lower_mark_eV": -4.7, "upper_mark_eV": -0.3}, "Cu 3d": {"electrons_per_atom": 9.7, "centre_eV": -3.46, "lower_mark_eV": -4.4, "upper_mark_eV": -2.5}}, "states_at_the_fermi_level_per_eV_per_atom": 0.26, "mean_states_per_eV_per_atom_in_ranges_from_the_fermi_level": {"−1.5 to 0 eV": 0.49, "−0.3 to 0 eV": 0.41, "0 to 0.3 eV": 0.26, "0 to 1.5 eV": 0.75}, "shares_at_the_fermi_level_percent": {"Ti 3d": 40, "Sc 3d": 19, "Cu 3d": 9, "the rest": 32}, "states_at_the_fermi_level_per_eV_per_atom_of_its_element": {"Sc 3d": 0.29, "Ti 3d": 0.62, "Cu 3d": 0.036}}, "ground_state": {"method": "r²SCAN", "program": "our DFT code", "energy_above_hull_meV_per_atom": 15, "magnetic_order": "antiferromagnetic", "kind_of_order_is_decided_in_this_method": false}, "notes_on_the_results": {"notes": ["Within 1.5 eV of the Fermi level the density of states, per eV and atom and averaged over about 0.1 eV, is highest (1.49) at +1.30 eV. Within 1.5 eV of the Fermi level it is lowest (0.25) at +0.05 eV.", "The remaining notes are on the crystal's structure and ground state.", "The magnetic order is undecided, since the lowest states are too close to rank with confidence."]}, "run_times": {"this_property": ["Our DFT code, r²SCAN single point with density of states (12 atoms, 363 k-points, 1,764-point k-mesh for the density of states, spin-polarised): 32 s on 16 vCPUs (AMD EPYC)."]}}